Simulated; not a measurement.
{"subject": "Segregation of Cu in place of Co to the coincidence interface of Si-terminated CoSi2(111) with Si-terminated 3C-SiC(111)", "series": ["Guests in place of Co at the coincidence interface of Si-terminated CoSi2(111) with Si-terminated 3C-SiC(111), in which the guest changes", "Cu in place of Co at the interfaces of CoSi2 (fluorite), in which the other material or the faces that meet changes"], "method": "Plane-wave PAW r²SCAN, at a cutoff of 510 eV, with no spin–orbit coupling, zero-point energy or entropy. The periodic cell has 212 sites and one guest for every 1.10 nm² of the interface, 11.3 Å from its images. Its size is fixed, and its second interface, whose atoms are held, is 12.5 Å away across the CoSi2. The learned potential PET-MAD proposed forms at the interface from 30 starts. r²SCAN relaxed 3 of those forms, mostly the likeliest to be lowest. The perfect crystal, in a cell of 96 sites, was searched likewise. Throughout, the perfect crystal included, the guest replaces one Co atom. It may prefer another sort of site, which isn't compared here. A guest beside a vacancy wasn't tried, and a large one may lie lower there. Nor was it tried on the sites of the SiC or inside that, where it may lie lower. Relaxations ran to 0.015 eV/Å, looser than the program's default, on 4 k-points with a Gaussian smearing of 0.25 eV. Each energy is a single point on 25 k-points, at a smearing of 0.15 eV, with a search for lower electronic states, extrapolated to no smearing. In those the program solves a few k-points and interpolates to the rest, which isn't its default, and the search's trials take a coarser mesh. The other cells' meshes are about as dense. The other methods are such single points on r²SCAN's lowest structures, scaled to their own volume of CoSi2: PBEsol (390 eV, lengths × 0.9993) and RPBE (390 eV, lengths × 1.0144). Neighbours are an element's atoms up to 1.25 times as far as its nearest. A segregation energy is a form's energy less that of the guest's lowest form in the perfect crystal, so a negative one means that the interface binds it. Whether the guest would dissolve or precipitate isn't tested.", "known_errors": "In our tests on 6 cases at interfaces, twice the area moved the lowest segregation energy by 0.04 eV on average (8% of the mean size, and at most 0.11 eV), and the change in the work of separation by 0.07 eV on average (8% of the mean size, and at most 0.18 eV). Harder searches on other potentials found a form over 0.05 eV lower, in the bulk or at the interface, in none of 20 random cases, and on the faces in 4 of 20. None of those tests had a compound wire or SiO2. ", "lab_check": "Too few measurements could be compared to pass or fail our segregation energies at interfaces. Against the only one, a loosely measured enthalpy at Al's interface with Al₂O₃, r²SCAN bound the guest too weakly, by 57% of the measured size.", "clean_interface": {"method": "r²SCAN", "surface_cells_of_wire_and_partner": [9, 13], "angle_between_their_shortest_lattice_vectors_deg": 13.9, "wire_strain_percent": 0, "partner_principal_strains_percent": [1.5, 1.5], "wire_thickness_A": 12.5, "partner_thickness_A": 10.2, "wire_atoms_in_a_full_layer": 27, "wire_atoms_added_at_the_interface": 0, "wires_outer_layers": [{"atoms": 27, "spacing_from_the_partners_first_layer_A": 2.81}], "pairs_across_the_interface": {"Co-C": {"shortest_A": 3.48}, "Co-Si": {"shortest_A": 2.53, "within_2.84_A": {"pairs_per_nm2": 5.4, "mean_A": 2.58}}, "Si-C": {"shortest_A": 2.94}, "Si-Si": {"shortest_A": 2.36, "within_2.66_A": {"pairs_per_nm2": 8.2, "mean_A": 2.46}}}, "a_layer_of_the_wire": "It has 3 planes, over which its values are means. The outermost plane is 2.18 Å from the partner's first layer.", "work_of_separation_J_m2": 2.98, "work_of_parting_one_layer_within_the_wire_J_m2": 3.09, "found_by": "learned potentials' searches over translations and the number of the wire's formula units, with the lowest forms relaxed in r²SCAN. The orientation and termination were chosen, and the interface was kept sharp."}, "in_the_perfect_crystal": [{"form": "in place of Co", "r²SCAN": {"site_without_the_guest": {"neighbours": "8 Si at a mean 2.30 Å", "Voronoi_volume_A3": 10.6}, "guest_to_neighbours_A": {"Si": [2.37, 2.37, 2.37, 2.37, 2.37, 2.37, 2.38, 2.38]}, "guest_Voronoi_volume_A3": 11.6, "largest_move_of_the_host_A": 0.08, "guest_Bader_charge_e": -0.86}}], "at_the_interface": [{"form": "in place of Co, 1.9 Å from the plane", "such_places_per_nm2": 2.72, "r²SCAN": {"site_without_the_guest": {"neighbours": "7 Si at a mean 2.26 Å", "Voronoi_volume_A3": 11.5}, "guest_to_neighbours_A": {"Si": [2.3, 2.32, 2.33, 2.33, 2.34, 2.34, 2.39]}, "guest_Voronoi_volume_A3": 12.6, "largest_move_of_the_host_A": 0.13, "guest_Bader_charge_e": -0.7, "segregation_energy_eV": -0.28}}, {"form": "in place of Co, 1.4 Å from the plane (the roomiest site)", "such_places_per_nm2": 2.72, "r²SCAN": {"site_without_the_guest": {"neighbours": "8 Si at a mean 2.37 Å", "Voronoi_volume_A3": 11.7}, "guest_to_neighbours_A": {"Si": [2.28, 2.32, 2.33, 2.37, 2.41, 2.48, 2.53]}, "guest_Voronoi_volume_A3": 12.9, "largest_move_of_the_host_A": 0.18, "guest_Bader_charge_e": -0.62, "segregation_energy_eV": 0.08}}, {"form": "in place of Co, 1.5 Å from the plane (the tightest site)", "such_places_per_nm2": 2.72, "r²SCAN": {"site_without_the_guest": {"neighbours": "8 Si at a mean 2.33 Å", "Voronoi_volume_A3": 11.2}, "guest_to_neighbours_A": {"Si": [2.28, 2.3, 2.33, 2.36, 2.38, 2.43, 2.51, 2.82]}, "guest_Voronoi_volume_A3": 12.6, "largest_move_of_the_host_A": 0.49, "guest_Bader_charge_e": -0.67, "segregation_energy_eV": 0.31}}], "lowest_form": {"segregation_energy_eV": {"r²SCAN": -0.28, "PBEsol": -0.31, "RPBE": -0.31}, "agreement": "The methods agree on the sign. In r²SCAN, PBEsol and RPBE the interface binds the guest. They span 0.03 eV, or 10% of the largest."}, "cohesion": {"method": "The cell is parted between its two materials by 13 Å of vacuum, with a dipole correction, and relaxed. The change in the work of separation is the guest's energy on the faces less that in its lowest form at the interface (Rice and Wang's measure), so a positive one strengthens it and a negative one embrittles it. This is ideal brittle parting, with no plasticity, and it matters only as far as the guest gathers there. r²SCAN relaxed 1 of the potential's forms on the faces. The two materials stay joined at the cell's second interface.", "lab_check": "This sort missed its lab check, of the sign of a guest's effect on adhesion. With the guest in the lowest form that counted on either face, r²SCAN (in some cases r²SCAN+rVV10) had the right sign in 12 of 13 cases where it lowers a measured adhesion, and in 6 of 11 where it raises one (3 of 11 before we found values on oxides' faces unsound, and stopped counting them). With the guest kept on the wire's face those were 9 of 13 and 9 of 11. Most of the measurements are loose, and a bare face can be far more reactive than a real one.", "doubts": ["Some of these results are doubtful; see the notes after them."], "with_the_guest_on_the_face_of_the_wire": {"form": "in place of Co, 0.5 Å beneath the outermost plane of the face of CoSi2, though open to the vacuum", "r²SCAN": {"site_without_the_guest": {"neighbours": "7 Si at a mean 2.29 Å"}, "guest_to_neighbours_A": {"Si": [2.36, 2.36, 2.37, 2.4, 2.41, 2.41, 2.5]}, "largest_move_of_the_host_A": 0.15, "guest_Bader_charge_e": -0.55, "change_in_work_function_eV": -0.03, "segregation_energy_eV": -0.63}, "change_in_work_of_separation_eV_per_guest": {"r²SCAN": -0.34, "PBEsol": -0.33, "RPBE": -0.31}, "at_this_coverage": {"r²SCAN": {"J_m2": -0.05, "percent_of_the_clean_work": -1.7}}, "agreement": "The methods agree on the sign. In r²SCAN, PBEsol and RPBE it lowers the work of this parting, which may not be the easiest. They span 0.03 eV, or 9% of the largest."}, "with_the_guest_on_the_face_of_the_other_material": "No form there counted, so there's no value, though that parting may be the easier one.", "notes_on_the_results": {"doubts": ["In r²SCAN, PBEsol and RPBE, on the faces, the cell without the guest is magnetic, and the guest can change its moments."]}}, "structure": {"about": "The lowest form at the interface, relaxed in r²SCAN, in Å, from the guest outwards. The interface is normal to z.", "cell": [[11.276, 0.0, 0.0], [-5.638, 9.765, 0.0], [0.0, 0.0, 22.622]], "atoms": "Cu 0.00 0.00 0.00; Si -1.78 -1.20 0.83; Si 1.97 -1.02 0.69; Si -0.01 2.23 0.68; Si -1.87 1.22 -0.67; Si -0.10 -2.25 -0.64; Si 1.92 1.14 -0.71; Si -0.01 0.04 -2.39; Si -0.79 -1.33 2.98; Si 0.10 1.65 2.96; Co -3.57 0.07 0.37; Co -0.04 -2.14 -2.89; C 0.53 -0.10 3.57; Co -1.89 1.13 -2.94; Co 1.86 1.12 -2.97; Co 1.77 -3.24 0.27; Co 1.83 3.30 -0.06; Si 2.27 -0.63 2.97; Co 3.81 0.06 -0.04; Co -1.91 3.41 0.28; Co -1.97 -3.39 0.36; Si -3.03 0.83 2.84; Si 1.86 -3.21 -2.14; Si -3.74 0.04 -2.09; Si 1.87 -1.06 -3.75; Si 3.70 -2.12 -0.68; Si -1.93 -3.25 -2.10; Si -1.93 -1.08 -3.74; Si -0.02 2.24 -3.74; Si 3.70 2.22 0.66; Si -3.77 -2.13 -0.54; Si -3.70 2.23 0.72; Si -1.90 3.33 -2.15; Si 3.77 0.06 -2.26; C -1.67 2.08 3.50; Si 1.85 3.31 -2.27; Si -0.04 -4.39 0.71; C -2.53 -0.86 3.62; Si -0.06 4.47 -0.65; C -0.29 -3.08 3.51; Si 1.47 -3.59 2.78; C 1.43 2.88 3.57; Si 3.16 2.38 2.95; C 2.78 -2.39 3.50; C 3.57 0.61 3.57; Si -2.06 3.82 2.77; Co -3.78 -2.12 -2.85; Co 3.75 -2.13 -2.95; Co -0.04 4.42 -2.91; Si -3.80 -2.12 3.13; Si -1.62 -4.26 2.84; Si 0.54 -0.11 5.46; Si 0.00 -2.10 -5.18; Si 1.04 4.64 2.96; Si 3.68 -4.22 0.70; Si -1.89 1.04 -5.24; Si 1.86 1.13 -5.24; Si -0.04 -4.29 -3.72; Si -5.55 1.13 -0.65; Si 3.75 2.21 -3.73; Si -3.77 2.21 -3.72; Si 5.67 -0.86 0.78; Si -3.78 4.39 -0.68; Si -1.65 2.13 5.41; C -4.73 1.39 3.51; Si 5.28 0.08 2.96; Si -2.51 -0.86 5.50; Si 4.54 -2.94 2.84; C -1.20 0.40 6.07; C -3.34 -3.85 3.61; Si -0.30 -3.11 5.41; Si 1.42 2.88 5.46; Co 5.53 -3.07 0.38; C 0.99 -1.87 6.04; Co -5.61 1.14 -2.91; Co 1.88 -1.00 -6.07; Co 0.00 2.17 -6.06; C 1.85 1.13 6.07; Co -5.58 3.25 0.28; Co -1.85 -1.15 -6.08; Co -3.78 4.39 -2.93; Si 2.73 -2.39 5.41; Si 3.58 0.62 5.46; Si -5.16 3.17 2.77; C -3.79 4.39 3.42; Si -0.01 4.35 -5.19; Si 5.61 -3.18 -2.09; Si -3.79 -2.13 -5.21; Si 3.74 -4.28 -3.73; Si 3.81 -2.06 -5.25; Si 5.66 -1.03 -3.74; Si -5.65 3.30 -2.14; Si -0.04 0.02 -6.89; C -2.03 -2.61 6.06; C -0.33 3.37 6.05; C 5.75 -1.66 3.61; Si -4.69 1.39 5.41; C 4.00 -1.14 6.07; Co -0.04 -4.24 -6.04; C -3.38 2.64 6.01; C -4.25 -0.36 6.06; Co 3.68 2.22 -6.06; Co -3.82 2.18 -6.04; Si 1.91 -3.19 -6.51; Si -3.34 -3.87 5.49; Si -1.91 3.24 -6.51; C 4.91 -4.69 3.51; C 0.13 -4.87 6.01; Si -3.63 0.02 -6.88; Si -3.78 4.39 -5.19; Si -5.70 1.14 -5.18; C 2.73 4.14 6.07; Si 3.76 0.05 -6.89; Si 1.84 3.33 -6.89; Si -3.79 4.39 5.35; Si -2.01 -3.33 -6.88; C 3.15 -4.15 6.02; Si -1.21 0.41 7.96; Si 5.74 -1.64 5.49; Si 0.97 -1.87 7.95; Si 1.85 1.13 7.95; Co 3.78 -4.31 -6.05; Co 5.69 -0.94 -6.09; C -6.85 3.70 3.49; Si 7.33 -4.39 0.78; Si 1.83 -0.94 -8.34; Si -2.03 -2.60 7.94; Si 0.06 2.18 -8.34; Si 4.88 -4.66 5.41; Si -1.79 -1.35 -8.35; Si -0.31 3.39 7.95; Si -7.52 4.31 -0.68; C -0.77 -1.33 8.58; C 0.12 1.65 8.56; C 2.26 -0.62 8.56; Si 4.00 -1.15 7.96; Si -3.37 2.64 7.92; C -6.40 1.89 6.04; Si -4.26 -0.36 7.94; C -2.97 0.89 8.55; Co -7.54 4.39 -2.96; Si -5.71 3.34 -6.50; Si -3.53 2.13 -8.32; Si 0.13 -4.87 7.92; C 6.18 -3.40 6.05; Co -0.07 -0.05 -9.32; Si 3.65 2.15 -8.34; Si 5.56 -3.06 -6.88; Co 1.61 -3.24 -8.65; Si 7.47 -4.27 -3.74; Si 2.75 4.14 7.96; C 1.43 -3.63 8.56; C 3.16 2.37 8.56; Si -6.82 3.66 5.40; Si -0.24 -4.47 -8.32; Si 3.15 -4.15 7.92; Co -1.82 3.53 -8.65; C -3.79 -2.12 8.48; C -2.06 3.88 8.56; C -1.59 -4.34 8.55; C 1.03 4.63 8.58; Co -3.23 0.01 -9.28; Si 3.68 -4.03 -8.32; Co 1.79 3.38 -9.32; Co 3.83 0.06 -9.32; C 4.46 -2.92 8.55; C 5.28 0.10 8.58; Si -0.18 -2.53 -9.77; Si -1.71 1.62 -9.82; Si 1.85 1.13 -9.94; Si 5.82 -0.78 -8.35; Co -2.22 -3.67 -9.28; Si -7.63 4.42 -5.25; Si -6.39 1.87 7.95; C -5.10 3.15 8.56; Co 7.37 -4.28 -6.09; Si 3.21 -2.20 -9.82; Si 0.11 1.65 10.45; Si -0.79 -1.27 10.50; Si 6.19 -3.41 7.94; Si 2.27 -0.64 10.45; Co -5.52 3.11 -8.65; Si -3.79 -2.12 -9.84; Si -0.31 4.72 -9.77; Si -3.02 0.85 10.45; Co 5.36 -2.71 -9.28; C 0.56 -0.05 11.13; Si -5.24 1.21 -9.77; Si 1.45 -3.61 10.46; Si 3.17 2.38 10.45; Si -3.79 -2.12 10.33; Si -3.79 4.39 -9.59; C -1.66 2.07 10.99; Si -2.05 3.85 10.46; C -2.61 -0.86 11.06; Si -1.59 -4.27 10.45; C -0.26 -3.01 11.02; Si 1.09 4.62 10.50; C 1.47 2.84 11.13; C 2.79 -2.38 10.99; C 3.52 0.61 11.13; Si 5.25 0.05 10.50; Si 4.53 -2.95 10.45; Si 7.16 -4.24 -8.35; Si -5.12 3.16 10.46; C -4.79 1.37 11.02; C -3.28 -3.78 11.06; C -3.79 4.39 11.10; C 5.80 -1.74 11.06; Si -7.22 3.97 -9.82; C 4.96 -4.73 11.02; C -6.85 3.70 10.99"}, "run_times": ["relaxations with the learned potential PET-MAD, which propose the guest's sites, 3 runs (96 to 212 atoms): 48 to 313 s each on 16 vCPUs (AMD EPYC, Intel Xeon).", "r²SCAN relaxation, 8 runs (96 to 212 atoms): 69 to 985 s each on 8 vCPUs (AMD EPYC, Intel Xeon).", "r²SCAN single point, with a search for lower electronic states, in the DFT code, 2 runs (96 atoms): 477 to 494 s each on 8 vCPUs (AMD EPYC).", "PBEsol stresses of the perfect crystal, for its lattice, in the DFT code (3 atoms): 6 s on 16 vCPUs (AMD EPYC).", "PBEsol single point, with a search for lower electronic states, in the DFT code, 2 runs (96 atoms): 176 to 219 s each on 8 vCPUs (AMD EPYC).", "RPBE stresses of the perfect crystal, for its lattice, in the DFT code (3 atoms): 6 s on 16 vCPUs (AMD EPYC).", "RPBE single point, with a search for lower electronic states, in the DFT code, 2 runs (96 atoms): 163 to 227 s each on 8 vCPUs (AMD EPYC).", "r²SCAN single point, with a search for lower electronic states, in the DFT code, 3 runs (212 atoms): 862 to 3,148 s each on 16 vCPUs (AMD EPYC, Intel Xeon).", "r²SCAN single point, with a search for lower electronic states, in the DFT code, in which at least one calculation stopped for want of memory (212 atoms): 2,063 s on 16 vCPUs (AMD EPYC 9755).", "r²SCAN single point, with a search for lower electronic states, in the DFT code (212 atoms): 1,086 s on 32 vCPUs (Intel Xeon).", "PBEsol single point, with a search for lower electronic states, in the DFT code, 2 runs (212 atoms): 26 to 29 s each on one H100.", "PBEsol single point, with a search for lower electronic states, in the DFT code (212 atoms): 337 s on 16 vCPUs (AMD EPYC).", "RPBE single point, with a search for lower electronic states, in the DFT code, 2 runs (212 atoms): 38 to 48 s each on one H100.", "RPBE single point, with a search for lower electronic states, in the DFT code (212 atoms): 403 s on 16 vCPUs (AMD EPYC).", "r²SCAN relaxation (212 atoms): 798 s on 16 vCPUs (AMD EPYC).", "r²SCAN relaxation, 3 runs (212 atoms): 26 to 30 s each on one H100.", "r²SCAN single point, with a search for lower electronic states, in the DFT code, 2 runs (212 atoms): 37 to 103 s each on one H200.", "r²SCAN relaxation (212 atoms): 20 s on one H200.", "r²SCAN single point, with a search for lower electronic states, in the DFT code, 2 runs (212 atoms): 38 to 46 s each on one H100.", "PBEsol single point, with a search for lower electronic states, in the DFT code (212 atoms): 22 s on one H200.", "RPBE single point, with a search for lower electronic states, in the DFT code (212 atoms): 21 s on one H200."]}